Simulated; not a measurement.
{"formula": "C6H12Cl2GeSe2", "space_group": "Cmc2_1", "property": "infrared spectrum", "method": {"name": "r²SCAN+rVV10, from the harmonic vibrations at Γ and the Born charges, with the response to a field in r²SCAN", "program": "dft", "known_error": "In our tests of r²SCAN on 200 measured infrared and Raman lines of 41 crystals, half of the frequencies were within 1.6% and nine in ten within 7%, soft ones worst, but no intensity was compared with a measurement."}, "notes": ["By symmetry, the optical modes are 30A2, seen in Raman spectra alone; and 38A1 + 29B1 + 38B2, seen in both Raman and infrared spectra.", "Only a few kinds of bond are examined in naming a mode's motion, so it may also stretch others.", "The lines are at their harmonic, transverse frequencies. Stability away from Γ wasn't calculated. Intensities are areas, averaged over directions and for a mole of the formula as it's written. A relative one has the largest as 100, and is null where symmetry forbids the line. Brackets give the direction of the field that is absorbed. Only the main shares of the kinetic energy are given.", "Harmonic stretches of bonds to H lie several per cent above the real ones.", "The remaining notes are on the crystal's structure and ground state.", "The gap in r²SCAN+rVV10 is typically 20 to 30% too narrow, by our tests."], "caution": "Some of these results are doubtful; see the notes after them.", "structure": {"cell": {"a": 8.985, "b": 11.466, "c": 10.561}, "sites": [["Ge", "4a", 0, 0.0764, -0.003], ["C", "4a", 0, 0.2236, 0.5844], ["C", "4a", 0, 0.4255, 0.2939], ["C", "8b", 0.1446, 0.3796, 0.3491], ["C", "8b", 0.1447, 0.2846, 0.6169], ["H", "4a", 0, 0.1423, 0.6398], ["H", "4a", 0, 0.1959, 0.4852], ["H", "4a", 0, 0.4017, 0.1932], ["H", "4a", 0, 0.4791, 0.7974], ["H", "8b", 0.1504, 0.2845, 0.3481], ["H", "8b", 0.1475, 0.3112, 0.716], ["H", "8b", 0.2394, 0.2274, 0.5983], ["H", "8b", 0.2389, 0.413, 0.2948], ["Se", "8b", 0.1866, 0.4297, 0.5239], ["Cl", "4a", 0, 0.0931, 0.2169], ["Cl", "4a", 0, 0.2727, 0.9522]], "relaxed_in": "r²SCAN+rVV10", "starting_structure": "a measured one from the Crystallography Open Database"}, "values": {"infrared_active_lines": 105, "strongest_line_cm-1": 140, "its_intensity_km_per_mol": 199, "total_intensity_km_per_mol": 1473, "highest_polar_longitudinal_frequency_cm-1": 3107, "lines": [{"frequency_cm-1": 30, "symmetry": "A2", "relative_intensity": null, "raman_active": true, "kinetic_energy": "Se 43%, C 21%, Ge 21%", "motion": "shifts C₆H₁₂Se₂ groups"}, {"frequency_cm-1": 34, "symmetry": "A1 (∥ c)", "relative_intensity": 0, "raman_active": true, "kinetic_energy": "Se 35%, Ge 28%, Cl 20%"}, {"frequency_cm-1": 49, "symmetry": "B1 (∥ a)", "relative_intensity": 0, "raman_active": true, "kinetic_energy": "Se 57%, C 24%", "motion": "turns C₆H₁₂Se₂ groups"}, {"frequency_cm-1": 56, "symmetry": "A2", "relative_intensity": null, "raman_active": true, "kinetic_energy": "Se 50%, Cl 22%, C 18%", "motion": "turns C₆H₁₂Se₂ groups"}, {"frequency_cm-1": 61, "symmetry": "B1 (∥ a)", "relative_intensity": 0, "raman_active": true, "kinetic_energy": "Se 45%, Cl 36%", "motion": "turns C₆H₁₂Se₂ groups"}, {"frequency_cm-1": 61, "symmetry": "A2", "relative_intensity": null, "raman_active": true, "kinetic_energy": "Se 54%, Cl 22%, C 17%", "motion": "turns C₆H₁₂Se₂ groups"}, {"frequency_cm-1": 61, "symmetry": "B2 (∥ b)", "relative_intensity": 0, "raman_active": true, "kinetic_energy": "Cl 40%, Se 26%, Ge 22%"}, {"frequency_cm-1": 66, "symmetry": "A1 (∥ c)", "relative_intensity": 0, "raman_active": true, "kinetic_energy": "Cl 61%, C 23%"}, {"frequency_cm-1": 68, "symmetry": "B2 (∥ b)", "relative_intensity": 0, "raman_active": true, "kinetic_energy": "Cl 45%, Se 27%, C 16%"}, {"frequency_cm-1": 77, "symmetry": "B2 (∥ b)", "relative_intensity": 3, "raman_active": true, "kinetic_energy": "C 58%, Cl 24%, H 15%", "motion": "turns C₆H₁₂Se₂ groups"}, {"frequency_cm-1": 80, "symmetry": "A1 (∥ c)", "relative_intensity": 0, "raman_active": true, "kinetic_energy": "C 34%, Se 27%, Cl 20%"}, {"frequency_cm-1": 84, "symmetry": "A1 (∥ c)", "relative_intensity": 4, "raman_active": true, "kinetic_energy": "Cl 39%, C 30%"}, {"frequency_cm-1": 86, "symmetry": "B2 (∥ b)", "relative_intensity": 3, "raman_active": true, "kinetic_energy": "Cl 32%, Se 27%, Ge 22%"}, {"frequency_cm-1": 87, "symmetry": "B1 (∥ a)", "relative_intensity": 47, "raman_active": true, "kinetic_energy": "Se 31%, Cl 29%, Ge 27%"}, {"frequency_cm-1": 94, "symmetry": "A2", "relative_intensity": null, "raman_active": true, "kinetic_energy": "Se 44%, Ge 27%, Cl 20%"}, {"frequency_cm-1": 94, "symmetry": "A1 (∥ c)", "relative_intensity": 1, "raman_active": true, "kinetic_energy": "Ge 32%, Cl 30%, Se 29%"}, {"frequency_cm-1": 96, "symmetry": "B2 (∥ b)", "relative_intensity": 0, "raman_active": true, "kinetic_energy": "Ge 33%, Cl 32%, Se 23%"}, {"frequency_cm-1": 110, "symmetry": "A2", "relative_intensity": null, "raman_active": true, "kinetic_energy": "Cl 76%, Se 16%"}, {"frequency_cm-1": 117, "symmetry": "B1 (∥ a)", "relative_intensity": 12, "raman_active": true, "kinetic_energy": "Cl 53%, Se 25%"}, {"frequency_cm-1": 140, "symmetry": "B1 (∥ a)", "relative_intensity": 100, "raman_active": true, "kinetic_energy": "Ge 37%, Cl 36%"}, {"frequency_cm-1": 140, "symmetry": "A2", "relative_intensity": null, "raman_active": true, "kinetic_energy": "Cl 43%, Ge 37%"}, {"frequency_cm-1": 144, "symmetry": "A1 (∥ c)", "relative_intensity": 0, "raman_active": true, "kinetic_energy": "Cl 43%, Se 41%"}, {"frequency_cm-1": 146, "symmetry": "A2", "relative_intensity": null, "raman_active": true, "kinetic_energy": "C 54%, H 31%", "motion": "bends C₆H₁₂Se₂ groups"}, {"frequency_cm-1": 148, "symmetry": "B2 (∥ b)", "relative_intensity": 0, "raman_active": true, "kinetic_energy": "Se 73%, Cl 16%", "motion": "bends C₆H₁₂Se₂ groups"}, {"frequency_cm-1": 150, "symmetry": "A1 (∥ c)", "relative_intensity": 0, "raman_active": true, "kinetic_energy": "Se 43%, Cl 37%"}, {"frequency_cm-1": 151, "symmetry": "B1 (∥ a)", "relative_intensity": 23, "raman_active": true, "kinetic_energy": "C 47%, H 30%, Cl 17%", "motion": "bends C₆H₁₂Se₂ groups"}, {"frequency_cm-1": 155, "symmetry": "B2 (∥ b)", "relative_intensity": 0, "raman_active": true, "kinetic_energy": "Cl 58%, Ge 27%"}, {"frequency_cm-1": 180, "symmetry": "B2 (∥ b)", "relative_intensity": 0, "raman_active": true, "kinetic_energy": "C 56%, H 23%, Se 21%", "motion": "bends C₆H₁₂Se₂ groups"}, {"frequency_cm-1": 180, "symmetry": "A1 (∥ c)", "relative_intensity": 0, "raman_active": true, "kinetic_energy": "C 56%, H 22%, Se 21%", "motion": "bends C₆H₁₂Se₂ groups"}, {"frequency_cm-1": 192, "symmetry": "A2", "relative_intensity": null, "raman_active": true, "kinetic_energy": "C 68%, H 25%", "motion": "bends C₆H₁₂Se₂ groups"}, {"frequency_cm-1": 194, "symmetry": "B1 (∥ a)", "relative_intensity": 7, "raman_active": true, "kinetic_energy": "C 60%, H 24%, Se 15%", "motion": "bends C₆H₁₂Se₂ groups"}, {"frequency_cm-1": 207, "symmetry": "B1 (∥ a)", "relative_intensity": 6, "raman_active": true, "kinetic_energy": "C 70%, Se 18%", "motion": "bends C₆H₁₂Se₂ groups"}, {"frequency_cm-1": 207, "symmetry": "A2", "relative_intensity": null, "raman_active": true, "kinetic_energy": "C 66%, Se 20%", "motion": "bends C₆H₁₂Se₂ groups"}, {"frequency_cm-1": 257, "symmetry": "B1 (∥ a)", "relative_intensity": 6, "raman_active": true, "kinetic_energy": "C 41%, Se 32%, H 26%", "motion": "bends C₆H₁₂Se₂ groups"}, {"frequency_cm-1": 259, "symmetry": "A2", "relative_intensity": null, "raman_active": true, "kinetic_energy": "C 42%, Se 32%, H 26%", "motion": "bends C₆H₁₂Se₂ groups"}, {"frequency_cm-1": 266, "symmetry": "A1 (∥ c)", "relative_intensity": 97, "raman_active": true, "kinetic_energy": "Cl 65%, Ge 35%", "motion": "stretches Ge–Cl"}, {"frequency_cm-1": 282, "symmetry": "B2 (∥ b)", "relative_intensity": 37, "raman_active": true, "kinetic_energy": "Cl 66%, Ge 33%", "motion": "stretches Ge–Cl"}, {"frequency_cm-1": 303, "symmetry": "A1 (∥ c)", "relative_intensity": 2, "raman_active": true, "kinetic_energy": "Cl 49%, Ge 25%", "motion": "stretches Ge–Cl"}, {"frequency_cm-1": 307, "symmetry": "B2 (∥ b)", "relative_intensity": 0, "raman_active": true, "kinetic_energy": "C 48%, H 43%", "motion": "bends C₆H₁₂Se₂ groups"}, {"frequency_cm-1": 309, "symmetry": "A1 (∥ c)", "relative_intensity": 0, "raman_active": true, "kinetic_energy": "C 36%, H 35%, Cl 17%", "motion": "bends C₆H₁₂Se₂ groups"}, {"frequency_cm-1": 311, "symmetry": "A1 (∥ c)", "relative_intensity": 0, "raman_active": true, "kinetic_energy": "H 50%, C 43%", "motion": "bends C₆H₁₂Se₂ groups"}, {"frequency_cm-1": 312, "symmetry": "B2 (∥ b)", "relative_intensity": 19, "raman_active": true, "kinetic_energy": "Cl 40%, H 21%, C 19%", "motion": "stretches Ge–Cl"}, {"frequency_cm-1": 317, "symmetry": "B2 (∥ b)", "relative_intensity": 16, "raman_active": true, "kinetic_energy": "H 31%, C 26%, Cl 25%", "motion": "bends C₆H₁₂Se₂ groups"}, {"frequency_cm-1": 422, "symmetry": "B2 (∥ b)", "relative_intensity": 3, "raman_active": true, "kinetic_energy": "C 48%, H 46%", "motion": "bends C₆H₁₂Se₂ groups"}, {"frequency_cm-1": 431, "symmetry": "A1 (∥ c)", "relative_intensity": 0, "raman_active": true, "kinetic_energy": "C 50%, H 45%", "motion": "bends C₆H₁₂Se₂ groups"}, {"frequency_cm-1": 443, "symmetry": "A1 (∥ c)", "relative_intensity": 2, "raman_active": true, "kinetic_energy": "C 56%, H 35%", "motion": "bends C₆H₁₂Se₂ groups"}, {"frequency_cm-1": 448, "symmetry": "B2 (∥ b)", "relative_intensity": 0, "raman_active": true, "kinetic_energy": "C 57%, H 36%", "motion": "bends C₆H₁₂Se₂ groups"}, {"frequency_cm-1": 537, "symmetry": "B2 (∥ b)", "relative_intensity": 0, "raman_active": true, "kinetic_energy": "C 63%, H 28%", "motion": "stretches C–Se symmetrically"}, {"frequency_cm-1": 545, "symmetry": "A1 (∥ c)", "relative_intensity": 1, "raman_active": true, "kinetic_energy": "C 62%, H 29%", "motion": "stretches C–Se symmetrically"}, {"frequency_cm-1": 551, "symmetry": "A1 (∥ c)", "relative_intensity": 0, "raman_active": true, "kinetic_energy": "C 58%, H 28%", "motion": "stretches C–Se antisymmetrically"}, {"frequency_cm-1": 557, "symmetry": "B2 (∥ b)", "relative_intensity": 4, "raman_active": true, "kinetic_energy": "C 59%, H 29%", "motion": "stretches C–Se antisymmetrically"}, {"frequency_cm-1": 564, "symmetry": "B1 (∥ a)", "relative_intensity": 10, "raman_active": true, "kinetic_energy": "C 75%, H 16%", "motion": "stretches C–Se symmetrically"}, {"frequency_cm-1": 570, "symmetry": "A2", "relative_intensity": null, "raman_active": true, "kinetic_energy": "C 76%, H 15%", "motion": "stretches C–Se symmetrically"}, {"frequency_cm-1": 578, "symmetry": "A2", "relative_intensity": null, "raman_active": true, "kinetic_energy": "C 70%, Se 15%", "motion": "stretches C–Se antisymmetrically"}, {"frequency_cm-1": 582, "symmetry": "B1 (∥ a)", "relative_intensity": 0, "raman_active": true, "kinetic_energy": "C 71%", "motion": "stretches C–Se antisymmetrically"}, {"frequency_cm-1": 764, "symmetry": "B1 (∥ a)", "relative_intensity": 5, "raman_active": true, "kinetic_energy": "H 76%, C 24%", "motion": "bends C₆H₁₂Se₂ groups"}, {"frequency_cm-1": 777, "symmetry": "A2", "relative_intensity": null, "raman_active": true, "kinetic_energy": "H 76%, C 24%", "motion": "bends C₆H₁₂Se₂ groups"}, {"frequency_cm-1": 822, "symmetry": "B2 (∥ b)", "relative_intensity": 0, "raman_active": true, "kinetic_energy": "C 56%, H 44%", "motion": "bends C₆H₁₂Se₂ groups"}, {"frequency_cm-1": 822, "symmetry": "A2", "relative_intensity": null, "raman_active": true, "kinetic_energy": "H 72%, C 27%", "motion": "bends C₆H₁₂Se₂ groups"}, {"frequency_cm-1": 824, "symmetry": "A1 (∥ c)", "relative_intensity": 4, "raman_active": true, "kinetic_energy": "C 56%, H 44%", "motion": "bends C₆H₁₂Se₂ groups"}, {"frequency_cm-1": 833, "symmetry": "B1 (∥ a)", "relative_intensity": 0, "raman_active": true, "kinetic_energy": "H 73%, C 26%", "motion": "bends C₆H₁₂Se₂ groups"}, {"frequency_cm-1": 843, "symmetry": "A1 (∥ c)", "relative_intensity": 0, "raman_active": true, "kinetic_energy": "C 61%, H 38%", "motion": "bends C₆H₁₂Se₂ groups"}, {"frequency_cm-1": 845, "symmetry": "B2 (∥ b)", "relative_intensity": 9, "raman_active": true, "kinetic_energy": "C 62%, H 38%", "motion": "bends C₆H₁₂Se₂ groups"}, {"frequency_cm-1": 885, "symmetry": "A1 (∥ c)", "relative_intensity": 20, "raman_active": true, "kinetic_energy": "H 50%, C 49%", "motion": "bends C₆H₁₂Se₂ groups"}, {"frequency_cm-1": 888, "symmetry": "B2 (∥ b)", "relative_intensity": 7, "raman_active": true, "kinetic_energy": "C 50%, H 50%", "motion": "bends C₆H₁₂Se₂ groups"}, {"frequency_cm-1": 893, "symmetry": "A1 (∥ c)", "relative_intensity": 9, "raman_active": true, "kinetic_energy": "H 51%, C 49%", "motion": "bends C₆H₁₂Se₂ groups"}, {"frequency_cm-1": 894, "symmetry": "B2 (∥ b)", "relative_intensity": 11, "raman_active": true, "kinetic_energy": "H 52%, C 48%", "motion": "bends C₆H₁₂Se₂ groups"}, {"frequency_cm-1": 971, "symmetry": "B2 (∥ b)", "relative_intensity": 3, "raman_active": true, "kinetic_energy": "H 55%, C 45%", "motion": "bends C₆H₁₂Se₂ groups"}, {"frequency_cm-1": 971, "symmetry": "A1 (∥ c)", "relative_intensity": 0, "raman_active": true, "kinetic_energy": "H 54%, C 46%", "motion": "bends C₆H₁₂Se₂ groups"}, {"frequency_cm-1": 1021, "symmetry": "A1 (∥ c)", "relative_intensity": 0, "raman_active": true, "kinetic_energy": "H 54%, C 45%", "motion": "bends C₆H₁₂Se₂ groups"}, {"frequency_cm-1": 1028, "symmetry": "B2 (∥ b)", "relative_intensity": 8, "raman_active": true, "kinetic_energy": "H 53%, C 46%", "motion": "bends C₆H₁₂Se₂ groups"}, {"frequency_cm-1": 1056, "symmetry": "A2", "relative_intensity": null, "raman_active": true, "kinetic_energy": "H 65%, C 35%", "motion": "bends C₆H₁₂Se₂ groups"}, {"frequency_cm-1": 1057, "symmetry": "B1 (∥ a)", "relative_intensity": 1, "raman_active": true, "kinetic_energy": "H 63%, C 37%", "motion": "bends C₆H₁₂Se₂ groups"}, {"frequency_cm-1": 1069, "symmetry": "A2", "relative_intensity": null, "raman_active": true, "kinetic_energy": "H 52%, C 48%"}, {"frequency_cm-1": 1070, "symmetry": "B1 (∥ a)", "relative_intensity": 0, "raman_active": true, "kinetic_energy": "H 52%, C 48%"}, {"frequency_cm-1": 1107, "symmetry": "B1 (∥ a)", "relative_intensity": 3, "raman_active": true, "kinetic_energy": "H 74%, C 26%", "motion": "bends C₆H₁₂Se₂ groups"}, {"frequency_cm-1": 1109, "symmetry": "A2", "relative_intensity": null, "raman_active": true, "kinetic_energy": "H 71%, C 29%", "motion": "bends C₆H₁₂Se₂ groups"}, {"frequency_cm-1": 1125, "symmetry": "B1 (∥ a)", "relative_intensity": 3, "raman_active": true, "kinetic_energy": "H 81%, C 19%", "motion": "bends C₆H₁₂Se₂ groups"}, {"frequency_cm-1": 1128, "symmetry": "A2", "relative_intensity": null, "raman_active": true, "kinetic_energy": "H 83%, C 17%", "motion": "bends C₆H₁₂Se₂ groups"}, {"frequency_cm-1": 1173, "symmetry": "A2", "relative_intensity": null, "raman_active": true, "kinetic_energy": "H 83%, C 16%", "motion": "bends C₆H₁₂Se₂ groups"}, {"frequency_cm-1": 1177, "symmetry": "B1 (∥ a)", "relative_intensity": 8, "raman_active": true, "kinetic_energy": "H 83%, C 17%", "motion": "bends C₆H₁₂Se₂ groups"}, {"frequency_cm-1": 1187, "symmetry": "A2", "relative_intensity": null, "raman_active": true, "kinetic_energy": "H 84%, C 16%", "motion": "bends C₆H₁₂Se₂ groups"}, {"frequency_cm-1": 1188, "symmetry": "B1 (∥ a)", "relative_intensity": 0, "raman_active": true, "kinetic_energy": "H 85%, C 15%", "motion": "bends C₆H₁₂Se₂ groups"}, {"frequency_cm-1": 1236, "symmetry": "A1 (∥ c)", "relative_intensity": 23, "raman_active": true, "kinetic_energy": "H 77%, C 23%", "motion": "bends C₆H₁₂Se₂ groups"}, {"frequency_cm-1": 1240, "symmetry": "B2 (∥ b)", "relative_intensity": 2, "raman_active": true, "kinetic_energy": "H 76%, C 24%", "motion": "bends C₆H₁₂Se₂ groups"}, {"frequency_cm-1": 1248, "symmetry": "B2 (∥ b)", "relative_intensity": 6, "raman_active": true, "kinetic_energy": "H 78%, C 22%", "motion": "bends C₆H₁₂Se₂ groups"}, {"frequency_cm-1": 1249, "symmetry": "A1 (∥ c)", "relative_intensity": 0, "raman_active": true, "kinetic_energy": "H 77%, C 23%", "motion": "bends C₆H₁₂Se₂ groups"}, {"frequency_cm-1": 1265, "symmetry": "A1 (∥ c)", "relative_intensity": 4, "raman_active": true, "kinetic_energy": "H 78%, C 22%", "motion": "bends C₆H₁₂Se₂ groups"}, {"frequency_cm-1": 1267, "symmetry": "B2 (∥ b)", "relative_intensity": 2, "raman_active": true, "kinetic_energy": "H 78%, C 22%", "motion": "bends C₆H₁₂Se₂ groups"}, {"frequency_cm-1": 1273, "symmetry": "B2 (∥ b)", "relative_intensity": 6, "raman_active": true, "kinetic_energy": "H 77%, C 23%", "motion": "bends C₆H₁₂Se₂ groups"}, {"frequency_cm-1": 1278, "symmetry": "A1 (∥ c)", "relative_intensity": 0, "raman_active": true, "kinetic_energy": "H 77%, C 23%", "motion": "bends C₆H₁₂Se₂ groups"}, {"frequency_cm-1": 1297, "symmetry": "A2", "relative_intensity": null, "raman_active": true, "kinetic_energy": "H 85%, C 15%", "motion": "bends C₆H₁₂Se₂ groups"}, {"frequency_cm-1": 1300, "symmetry": "B1 (∥ a)", "relative_intensity": 11, "raman_active": true, "kinetic_energy": "H 84%, C 16%", "motion": "bends C₆H₁₂Se₂ groups"}, {"frequency_cm-1": 1312, "symmetry": "B1 (∥ a)", "relative_intensity": 31, "raman_active": true, "kinetic_energy": "H 86%", "motion": "bends C₆H₁₂Se₂ groups"}, {"frequency_cm-1": 1316, "symmetry": "A2", "relative_intensity": null, "raman_active": true, "kinetic_energy": "H 86%", "motion": "bends C₆H₁₂Se₂ groups"}, {"frequency_cm-1": 1378, "symmetry": "A2", "relative_intensity": null, "raman_active": true, "kinetic_energy": "H 70%, C 30%", "motion": "bends C₆H₁₂Se₂ groups"}, {"frequency_cm-1": 1378, "symmetry": "B1 (∥ a)", "relative_intensity": 25, "raman_active": true, "kinetic_energy": "H 69%, C 31%", "motion": "bends C₆H₁₂Se₂ groups"}, {"frequency_cm-1": 1385, "symmetry": "A2", "relative_intensity": null, "raman_active": true, "kinetic_energy": "H 70%, C 30%", "motion": "bends C₆H₁₂Se₂ groups"}, {"frequency_cm-1": 1387, "symmetry": "B1 (∥ a)", "relative_intensity": 0, "raman_active": true, "kinetic_energy": "H 71%, C 29%", "motion": "bends C₆H₁₂Se₂ groups"}, {"frequency_cm-1": 1431, "symmetry": "B1 (∥ a)", "relative_intensity": 23, "raman_active": true, "kinetic_energy": "H 92%", "motion": "bends C₆H₁₂Se₂ groups"}, {"frequency_cm-1": 1434, "symmetry": "A2", "relative_intensity": null, "raman_active": true, "kinetic_energy": "H 92%", "motion": "bends C₆H₁₂Se₂ groups"}, {"frequency_cm-1": 1436, "symmetry": "B2 (∥ b)", "relative_intensity": 0, "raman_active": true, "kinetic_energy": "H 93%", "motion": "bends C₆H₁₂Se₂ groups"}, {"frequency_cm-1": 1438, "symmetry": "A1 (∥ c)", "relative_intensity": 3, "raman_active": true, "kinetic_energy": "H 92%", "motion": "bends C₆H₁₂Se₂ groups"}, {"frequency_cm-1": 1444, "symmetry": "B2 (∥ b)", "relative_intensity": 10, "raman_active": true, "kinetic_energy": "H 92%", "motion": "bends C₆H₁₂Se₂ groups"}, {"frequency_cm-1": 1445, "symmetry": "A1 (∥ c)", "relative_intensity": 3, "raman_active": true, "kinetic_energy": "H 92%", "motion": "bends C₆H₁₂Se₂ groups"}, {"frequency_cm-1": 1445, "symmetry": "B1 (∥ a)", "relative_intensity": 0, "raman_active": true, "kinetic_energy": "H 92%", "motion": "bends C₆H₁₂Se₂ groups"}, {"frequency_cm-1": 1446, "symmetry": "A2", "relative_intensity": null, "raman_active": true, "kinetic_energy": "H 93%", "motion": "bends C₆H₁₂Se₂ groups"}, {"frequency_cm-1": 1456, "symmetry": "A1 (∥ c)", "relative_intensity": 6, "raman_active": true, "kinetic_energy": "H 92%", "motion": "bends C₆H₁₂Se₂ groups"}, {"frequency_cm-1": 1458, "symmetry": "B2 (∥ b)", "relative_intensity": 0, "raman_active": true, "kinetic_energy": "H 91%", "motion": "bends C₆H₁₂Se₂ groups"}, {"frequency_cm-1": 1469, "symmetry": "A1 (∥ c)", "relative_intensity": 0, "raman_active": true, "kinetic_energy": "H 92%", "motion": "bends C₆H₁₂Se₂ groups"}, {"frequency_cm-1": 1472, "symmetry": "B2 (∥ b)", "relative_intensity": 25, "raman_active": true, "kinetic_energy": "H 93%", "motion": "bends C₆H₁₂Se₂ groups"}, {"frequency_cm-1": 2966, "symmetry": "B2 (∥ b)", "relative_intensity": 3, "raman_active": true, "kinetic_energy": "H 94%", "motion": "stretches C–H"}, {"frequency_cm-1": 2966, "symmetry": "A1 (∥ c)", "relative_intensity": 0, "raman_active": true, "kinetic_energy": "H 94%", "motion": "stretches C–H"}, {"frequency_cm-1": 2993, "symmetry": "B2 (∥ b)", "relative_intensity": 5, "raman_active": true, "kinetic_energy": "H 94%", "motion": "stretches C–H symmetrically"}, {"frequency_cm-1": 2993, "symmetry": "A1 (∥ c)", "relative_intensity": 0, "raman_active": true, "kinetic_energy": "H 94%", "motion": "stretches C–H symmetrically"}, {"frequency_cm-1": 3031, "symmetry": "A1 (∥ c)", "relative_intensity": 2, "raman_active": true, "kinetic_energy": "H 94%", "motion": "stretches C–H"}, {"frequency_cm-1": 3032, "symmetry": "B1 (∥ a)", "relative_intensity": 0, "raman_active": true, "kinetic_energy": "H 95%", "motion": "stretches C–H symmetrically"}, {"frequency_cm-1": 3032, "symmetry": "B2 (∥ b)", "relative_intensity": 0, "raman_active": true, "kinetic_energy": "H 94%", "motion": "stretches C–H symmetrically"}, {"frequency_cm-1": 3033, "symmetry": "A2", "relative_intensity": null, "raman_active": true, "kinetic_energy": "H 95%", "motion": "stretches C–H symmetrically"}, {"frequency_cm-1": 3033, "symmetry": "B2 (∥ b)", "relative_intensity": 4, "raman_active": true, "kinetic_energy": "H 93%", "motion": "stretches C–H"}, {"frequency_cm-1": 3034, "symmetry": "A1 (∥ c)", "relative_intensity": 2, "raman_active": true, "kinetic_energy": "H 94%", "motion": "stretches C–H"}, {"frequency_cm-1": 3040, "symmetry": "A2", "relative_intensity": null, "raman_active": true, "kinetic_energy": "H 95%", "motion": "stretches C–H symmetrically"}, {"frequency_cm-1": 3041, "symmetry": "B1 (∥ a)", "relative_intensity": 0, "raman_active": true, "kinetic_energy": "H 95%", "motion": "stretches C–H symmetrically"}, {"frequency_cm-1": 3044, "symmetry": "A1 (∥ c)", "relative_intensity": 8, "raman_active": true, "kinetic_energy": "H 93%", "motion": "stretches C–H"}, {"frequency_cm-1": 3044, "symmetry": "B2 (∥ b)", "relative_intensity": 0, "raman_active": true, "kinetic_energy": "H 93%", "motion": "stretches C–H"}, {"frequency_cm-1": 3048, "symmetry": "B2 (∥ b)", "relative_intensity": 6, "raman_active": true, "kinetic_energy": "H 91%", "motion": "stretches C–H antisymmetrically"}, {"frequency_cm-1": 3048, "symmetry": "A1 (∥ c)", "relative_intensity": 1, "raman_active": true, "kinetic_energy": "H 91%", "motion": "stretches C–H antisymmetrically"}, {"frequency_cm-1": 3101, "symmetry": "A2", "relative_intensity": null, "raman_active": true, "kinetic_energy": "H 91%", "motion": "stretches C–H antisymmetrically"}, {"frequency_cm-1": 3102, "symmetry": "B1 (∥ a)", "relative_intensity": 4, "raman_active": true, "kinetic_energy": "H 91%", "motion": "stretches C–H antisymmetrically"}, {"frequency_cm-1": 3104, "symmetry": "A1 (∥ c)", "relative_intensity": 6, "raman_active": true, "kinetic_energy": "H 91%", "motion": "stretches C–H antisymmetrically"}, {"frequency_cm-1": 3104, "symmetry": "B2 (∥ b)", "relative_intensity": 0, "raman_active": true, "kinetic_energy": "H 91%", "motion": "stretches C–H antisymmetrically"}, {"frequency_cm-1": 3105, "symmetry": "B1 (∥ a)", "relative_intensity": 2, "raman_active": true, "kinetic_energy": "H 90%", "motion": "stretches C–H antisymmetrically"}, {"frequency_cm-1": 3105, "symmetry": "A2", "relative_intensity": null, "raman_active": true, "kinetic_energy": "H 90%", "motion": "stretches C–H antisymmetrically"}, {"frequency_cm-1": 3106, "symmetry": "A1 (∥ c)", "relative_intensity": 1, "raman_active": true, "kinetic_energy": "H 90%", "motion": "stretches C–H antisymmetrically"}, {"frequency_cm-1": 3107, "symmetry": "B2 (∥ b)", "relative_intensity": 7, "raman_active": true, "kinetic_energy": "H 90%", "motion": "stretches C–H antisymmetrically"}]}, "ground_state": {"method": "r²SCAN+rVV10", "program": "dft", "energy_above_hull_meV_per_atom": 98, "magnetic_order": "none"}, "notes_on_the_results": {"notes": ["The second strongest line, at 266 cm⁻¹, is 97% as strong as the strongest, so a small error could make them change places.", "The Born charges, as means over directions and each element's atoms, are 2.74 for Ge, 0.08 for C, 0.01 for H, −0.49 for Se and −1.17 for Cl. A line's dipole needn't follow from the mean Born charges, since their principal values run from 1.55 to 4.55 for Ge, from −0.45 to 0.68 for C, from −1.70 to 0.22 for Se and from −2.20 to −0.58 for Cl.", "The lowest vibration at Γ, at 30 cm⁻¹, is too near zero to tell whether the crystal would distort.", "The stiffness against its softest strain is too small, or too uncertain, to tell whether the structure is mechanically stable."]}, "run_times": {"this_property": ["r²SCAN+rVV10 finite-difference Γ-point phonons with their ground state (46 atoms, 32 k-points): 6.8 min on 16 vCPUs (AMD EPYC).", "r²SCAN DFPT permittivity and Born charges with their ground state (46 atoms, 32 k-points, further k-points of its own for the field's response): 7 s on one H100 GPU.", "Together these used 1.8 vCPU-hours and 7 s of an H100."]}}